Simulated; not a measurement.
{"formula": "La2PdAgAs2O2", "space_group": "P-4m2", "property": "Bader charges", "method": {"name": "r²SCAN, with Bader's analysis of the density", "program": "our DFT code", "known_error": "In our tests on over 100 crystals, our DFT code's and VASP's mean charges of an element differed by 0.01 e in the median, and by about 0.3 e at most, in perchlorates, where our DFT code's match a calculation with all the electrons."}, "notes": ["A Bader charge is not an oxidation state: in a salt it's usually smaller, and in an alloy it also counts how the atoms share the space.", "Our own script averages the atoms' charges, and gives any maximum of the density on a bond between two like atoms of a non-metal or metalloid to those atoms.", "Electrons between the atoms, as in an electride, count as an atom's unless the density has a maximum there."], "structure": {"cell": {"a": 4.224, "c": 8.571}, "sites": [["La", "2g", 0, 0.5, 0.3651], ["Pd", "1a", 0, 0, 0], ["Ag", "1b", 0.5, 0.5, 0], ["As", "2g", 0, 0.5, 0.8321], ["O", "1c", 0.5, 0.5, 0.5], ["O", "1d", 0, 0, 0.5]], "relaxed_in": "r²SCAN", "starting_structure": "a calculated one from the Open Quantum Materials Database"}, "values": {"mean_charges_e": {"La": 2.01, "Pd": -0.23, "Ag": 0.02, "As": -0.55, "O": -1.35}, "mean_basin_volumes_Å3": {"La": 19.9, "Pd": 19.5, "Ag": 18.3, "As": 24.1, "O": 13.6}}, "ground_state": {"method": "r²SCAN", "program": "our DFT code", "energy_above_hull_meV_per_atom": 68, "magnetic_order": "none"}, "run_times": {"this_property": ["Our DFT code, r²SCAN single point with Bader charges (8 atoms, 576 k-points): 38 s on 4 vCPUs (Intel Xeon)."]}}